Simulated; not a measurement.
{"formula": "CsDyZnTe3", "space_group": "Cmcm", "property": "infrared spectrum", "method": {"name": "r²SCAN+rVV10, from the harmonic vibrations at Γ and the Born charges, with the response to a field in r²SCAN", "program": "our DFT code", "known_error": "In our tests of r²SCAN on 200 measured infrared and Raman lines of 41 crystals, half of the frequencies were within 1.6% and nine in ten within 7%, soft ones worst, but no intensity was compared with a measurement; none of those tests used our PAW files with 4f in the core."}, "notes": ["By symmetry, the optical modes are 5Ag + 4B1g + B2g + 5B3g, seen in Raman spectra alone; 6B1u + 6B2u + 4B3u, seen in infrared spectra alone; and 2Au, seen in neither.", "Only a few kinds of bond are examined in naming a mode's motion, so it may also stretch others.", "The lines are at their harmonic, transverse frequencies. Stability away from Γ wasn't calculated. Intensities are areas, averaged over directions and for a mole of the formula as it's written. A relative one has the largest as 100, and is null where symmetry forbids the line. Brackets give the direction of the field that is absorbed. Only the main shares of the kinetic energy are given.", "The values leave out spin–orbit coupling.", "The remaining notes are on the crystal's structure and ground state.", "Dy is calculated as trivalent, with its 4f electrons held in the core, so their moment and levels are left out. Its PAW file is pslibrary's, regenerated with an added f projector that was set by agreement with VASP.", "The gap in r²SCAN+rVV10 is typically 20 to 30% too narrow, by our tests.", "With spin–orbit coupling a gap in r²SCAN+rVV10 is usually too narrow, so it needn't be nearer the real one than the gap without.", "The ground state's values with spin–orbit coupling are our DFT code's without it, plus the changes that VASP finds in r²SCAN, since our DFT code can't add it with our PAW files that hold 4f electrons in the core."], "caution": "The crystal's structure or ground state is in some doubt; see the notes after the results.", "structure": {"cell": {"a": 4.376, "b": 16.74, "c": 11.604}, "sites": [["Cs", "4c", 0, 0.2556, 0.25], ["Dy", "4a", 0, 0, 0], ["Zn", "4c", 0, 0.5402, 0.25], ["Te", "4c", 0, 0.9419, 0.25], ["Te", "8f", 0, 0.377, 0.557]], "relaxed_in": "r²SCAN+rVV10", "starting_structure": "a measured one from the Crystallography Open Database"}, "values": {"infrared_active_lines": 16, "strongest_line_cm-1": 105, "its_intensity_km_per_mol": 239, "total_intensity_km_per_mol": 796, "highest_polar_longitudinal_frequency_cm-1": 197, "lines": [{"frequency_cm-1": 28, "symmetry": "B1u (∥ c)", "relative_intensity": 0, "raman_active": false, "kinetic_energy": "Te 39%, Dy 30%, Cs 30%"}, {"frequency_cm-1": 39, "symmetry": "Au", "relative_intensity": null, "raman_active": false, "kinetic_energy": "Te 52%, Dy 48%"}, {"frequency_cm-1": 42, "symmetry": "B1g", "relative_intensity": null, "raman_active": true, "kinetic_energy": "Cs 59%, Te 28%"}, {"frequency_cm-1": 45, "symmetry": "Ag", "relative_intensity": null, "raman_active": true, "kinetic_energy": "Te 47%, Cs 32%, Zn 21%"}, {"frequency_cm-1": 48, "symmetry": "B3g", "relative_intensity": null, "raman_active": true, "kinetic_energy": "Cs 96%"}, {"frequency_cm-1": 54, "symmetry": "B3u (∥ a)", "relative_intensity": 0, "raman_active": false, "kinetic_energy": "Cs 49%, Dy 27%, Te 20%"}, {"frequency_cm-1": 59, "symmetry": "B1u (∥ c)", "relative_intensity": 0, "raman_active": false, "kinetic_energy": "Cs 46%, Te 28%, Dy 26%"}, {"frequency_cm-1": 60, "symmetry": "B3u (∥ a)", "relative_intensity": 1, "raman_active": false, "kinetic_energy": "Te 37%, Cs 32%, Zn 28%"}, {"frequency_cm-1": 61, "symmetry": "B1g", "relative_intensity": null, "raman_active": true, "kinetic_energy": "Cs 37%, Te 34%, Zn 28%"}, {"frequency_cm-1": 63, "symmetry": "B3g", "relative_intensity": null, "raman_active": true, "kinetic_energy": "Te 73%, Zn 26%"}, {"frequency_cm-1": 63, "symmetry": "B2u (∥ b)", "relative_intensity": 0, "raman_active": false, "kinetic_energy": "Te 60%, Dy 21%, Zn 18%"}, {"frequency_cm-1": 66, "symmetry": "Ag", "relative_intensity": null, "raman_active": true, "kinetic_energy": "Cs 63%, Te 28%"}, {"frequency_cm-1": 67, "symmetry": "B1u (∥ c)", "relative_intensity": 21, "raman_active": false, "kinetic_energy": "Te 48%, Dy 31%"}, {"frequency_cm-1": 70, "symmetry": "B2u (∥ b)", "relative_intensity": 15, "raman_active": false, "kinetic_energy": "Cs 80%"}, {"frequency_cm-1": 93, "symmetry": "B2g", "relative_intensity": null, "raman_active": true, "kinetic_energy": "Te 100%"}, {"frequency_cm-1": 96, "symmetry": "B1g", "relative_intensity": null, "raman_active": true, "kinetic_energy": "Te 96%"}, {"frequency_cm-1": 99, "symmetry": "B2u (∥ b)", "relative_intensity": 0, "raman_active": false, "kinetic_energy": "Dy 72%, Zn 16%"}, {"frequency_cm-1": 104, "symmetry": "Au", "relative_intensity": null, "raman_active": false, "kinetic_energy": "Dy 52%, Te 48%"}, {"frequency_cm-1": 105, "symmetry": "B3u (∥ a)", "relative_intensity": 100, "raman_active": false, "kinetic_energy": "Te 50%, Dy 48%"}, {"frequency_cm-1": 109, "symmetry": "B3g", "relative_intensity": null, "raman_active": true, "kinetic_energy": "Te 95%"}, {"frequency_cm-1": 116, "symmetry": "Ag", "relative_intensity": null, "raman_active": true, "kinetic_energy": "Te 96%"}, {"frequency_cm-1": 122, "symmetry": "B2u (∥ b)", "relative_intensity": 1, "raman_active": false, "kinetic_energy": "Te 91%"}, {"frequency_cm-1": 124, "symmetry": "B1g", "relative_intensity": null, "raman_active": true, "kinetic_energy": "Zn 58%, Te 42%", "motion": "stretches Zn–Te"}, {"frequency_cm-1": 125, "symmetry": "B1u (∥ c)", "relative_intensity": 75, "raman_active": false, "kinetic_energy": "Dy 46%, Te 42%"}, {"frequency_cm-1": 126, "symmetry": "B3u (∥ a)", "relative_intensity": 40, "raman_active": false, "kinetic_energy": "Zn 59%, Te 41%", "motion": "stretches Zn–Te"}, {"frequency_cm-1": 126, "symmetry": "Ag", "relative_intensity": null, "raman_active": true, "kinetic_energy": "Te 97%"}, {"frequency_cm-1": 137, "symmetry": "B3g", "relative_intensity": null, "raman_active": true, "kinetic_energy": "Te 99%"}, {"frequency_cm-1": 138, "symmetry": "B1u (∥ c)", "relative_intensity": 33, "raman_active": false, "kinetic_energy": "Te 64%, Dy 36%"}, {"frequency_cm-1": 143, "symmetry": "B2u (∥ b)", "relative_intensity": 10, "raman_active": false, "kinetic_energy": "Dy 58%, Te 40%"}, {"frequency_cm-1": 163, "symmetry": "Ag", "relative_intensity": null, "raman_active": true, "kinetic_energy": "Zn 67%, Te 33%", "motion": "stretches Zn–Te"}, {"frequency_cm-1": 183, "symmetry": "B2u (∥ b)", "relative_intensity": 16, "raman_active": false, "kinetic_energy": "Zn 53%, Te 32%", "motion": "stretches Zn–Te"}, {"frequency_cm-1": 189, "symmetry": "B3g", "relative_intensity": null, "raman_active": true, "kinetic_energy": "Zn 72%, Te 28%", "motion": "stretches Zn–Te"}, {"frequency_cm-1": 189, "symmetry": "B1u (∥ c)", "relative_intensity": 20, "raman_active": false, "kinetic_energy": "Zn 64%, Te 28%", "motion": "stretches Zn–Te"}]}, "ground_state": {"method": "r²SCAN+rVV10", "program": "our DFT code", "energy_above_hull_meV_per_atom": 0, "magnetic_order_without_4f_moments": "none"}, "notes_on_the_results": {"notes": ["The Born charges, as means over directions and each element's atoms, are 1.43 for Cs, 3.60 for Dy, 1.54 for Zn and −2.19 for Te. A line's dipole needn't follow from the mean Born charges, since their principal values run from 1.10 to 1.93 for Cs, from 1.56 to 4.72 for Dy, from 0.75 to 1.98 for Zn and from −3.29 to −1.13 for Te.", "The remaining notes are on the crystal's structure and ground state.", "The ground state's band edges weren't searched for again with spin–orbit coupling, so its gap with that may be too wide."]}, "run_times": {"this_property": ["Our DFT code, r²SCAN+rVV10 finite-difference Γ-point phonons with their ground state (12 atoms, 48 k-points): 6.6 min on 16 vCPUs (AMD EPYC).", "Our DFT code, r²SCAN DFPT permittivity and Born charges with their ground state (12 atoms, 48 k-points, 768-point k-mesh for the field's response in a reduced basis): 4.0 min on 16 vCPUs (AMD EPYC).", "Together these used 2.8 vCPU-hours."]}}